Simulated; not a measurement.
{"formula": "C5H9LuN2O8", "space_group": "C222_1", "property": "Bader charges", "method": {"name": "r²SCAN+rVV10, with Bader's analysis of the density", "program": "our DFT code", "known_error": "In our tests on over 100 crystals, our DFT code's and VASP's mean charges of an element differed by 0.01 e in the median, and by about 0.3 e at most, in perchlorates, where our DFT code's match a calculation with all the electrons."}, "notes": ["Sites are numbered by element in the order of the structure's list, and are given only where an element's atoms differ by 0.05 e or more.", "A Bader charge is not an oxidation state: in a salt it's usually smaller, and in an alloy it also counts how the atoms share the space.", "Our own script averages the atoms' charges, and gives any maximum of the density on a bond between two like atoms of a non-metal or metalloid to those atoms.", "The remaining notes are on the crystal's structure and ground state.", "The gap in r²SCAN+rVV10 is typically 20 to 30% too narrow, by our tests."], "values": {"mean_charges_e": {"N": -1.35, "H": 0.28, "Lu": 2.34, "C": 1.64, "O": -1.29}, "charges_of_unlike_sites_e": {"H1": 0.08, "H2": 0.18, "H3": 0.07, "H4": 0.51, "H5": 0.06, "H6": 0.52, "C1": 1.73, "C2": 1.31, "C3": 1.72, "C4": 1.72}, "mean_basin_volumes_Å3": {"N": 17.2, "H": 4.5, "Lu": 11.4, "C": 6.4, "O": 15.0}}, "structure": {"cell": {"a": 6.561, "b": 18.155, "c": 8.287}, "sites": [["N", "8c", 0.1417, 0.0603, 0.1662], ["H", "4a", 0.747, 0, 0], ["H", "4b", 0, 0.1537, 0.25], ["H", "4b", 0, 0.8111, 0.25], ["H", "8c", 0.1605, 0.0046, 0.1724], ["H", "8c", 0.2093, 0.2088, 0.4417], ["H", "8c", 0.2396, 0.0915, 0.0994], ["Lu", "4b", 0, 0.3567, 0.25], ["C", "4a", 0.5788, 0, 0], ["C", "4b", 0, 0.0937, 0.25], ["C", "4b", 0, 0.8717, 0.25], ["C", "8c", 0.2343, 0.2554, 0.5251], ["O", "8c", 0.013, 0.4491, 0.4284], ["O", "8c", 0.1669, 0.096, 0.7275], ["O", "8c", 0.173, 0.3178, 0.4816], ["O", "8c", 0.177, 0.257, 0.1565]], "relaxed_in": "r²SCAN+rVV10", "starting_structure": "a measured one from the Crystallography Open Database"}, "ground_state": {"method": "r²SCAN+rVV10", "program": "our DFT code", "energy_above_hull_meV_per_atom": 121, "magnetic_order": "none"}, "notes_on_the_results": {"notes": ["The basins leave out 4% of the cell, where the density is under 0.001 electrons per bohr³."]}, "run_times": {"this_property": ["Our DFT code, r²SCAN+rVV10 single point with Bader charges (50 atoms, 72 k-points): 29 s on 16 vCPUs (AMD EPYC)."]}}